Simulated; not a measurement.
{"formula": "C14H8O4", "space_group": "P2_1/c", "property": "orbital make-up of the electronic states", "method": {"name": "r²SCAN+rVV10, with Löwdin's projections of the states", "program": "our DFT code", "known_error": "In our tests on 61 crystals, our DFT code and VASP agreed within 0.05 eV on a centre and 1 point on a share nine times in ten, but another choice of orbitals often changes a share by 10 to 60% of itself, and typically moves a centre by 0.1 eV, or by 0.3 for an early metal's d and 0.7 for a metal's p."}, "notes": ["Our DFT code projects the states on free atoms' orbitals, made orthogonal by Löwdin's method, and our own script averages over energy, so counts and shares are approximate.", "A shell's centre is the mean energy of the middle 80% of its filled states, over all its element's atoms, and its marks are the means around their 10% and 90% points. Its count includes its share of the bonds, so a formally empty shell has one too.", "What a shell has below the lowest energy that is counted, as in the 2s bands of N, O and F, is left out, so its count can be short.", "Energies are from the valence-band top, and states are counted down to −12 eV. A shell may have gaps between its marks, so its centre is a mean and needn't be a level. Weight in a distant band can pull a mark far out, and the centre too.", "The shares of the highest filled and the lowest empty state are means over any states that are degenerate with them. Those within 0.3 eV can differ, since a flatter band nearby can outweigh that state.", "The rest of the states lies in shells that aren't named, such as most elements' outer s, or in no orbital, as between the atoms."], "caution": "The crystal's structure or ground state is in some doubt; see the notes after the results.", "values": {"filled_shells": {"C 2p": {"electrons_per_atom": 2.6, "centre_eV": -4.93, "lower_mark_eV": -9.5, "upper_mark_eV": -0.9}, "H 1s": {"electrons_per_atom": 0.6, "centre_eV": -5.99, "lower_mark_eV": -10.0, "upper_mark_eV": -3.4}, "O 2p": {"electrons_per_atom": 4.6, "centre_eV": -4.1, "lower_mark_eV": -8.3, "upper_mark_eV": -0.7}}, "shares_within_0.3_eV_of_the_valence_band_top_percent": {"C 2p": 70, "O 2p": 29, "the rest": 1}, "shares_within_0.3_eV_of_the_conduction_band_bottom_percent": {"C 2p": 71, "O 2p": 27, "the rest": 2}, "shares_of_the_highest_filled_state_percent": {"C 2p": 72, "O 2p": 27, "the rest": 1}, "shares_of_the_lowest_empty_state_percent": {"C 2p": 71, "O 2p": 26, "the rest": 2}}, "structure": {"cell": {"a": 6.067, "b": 5.144, "c": 15.297, "beta": 94.09}, "sites": [["C", "4e", 0.0009, 0.1376, 0.1396], ["C", "4e", 0.0015, 0.6828, 0.9281], ["C", "4e", 0.1663, 0.6439, 0.3024], ["C", "4e", 0.1704, 0.0051, 0.4389], ["C", "4e", 0.1748, 0.1917, 0.5104], ["C", "4e", 0.3343, 0.6745, 0.8117], ["C", "4e", 0.3389, 0.0077, 0.3797], ["H", "4e", 0.1326, -0.0048, 0.1461], ["H", "4e", 0.1642, 0.5058, 0.2487], ["H", "4e", 0.4633, 0.6693, 0.7662], ["H", "4e", 0.4812, 0.2049, 0.9366], ["O", "4e", 0.3238, 0.1434, 0.0197], ["O", "4e", 0.4951, 0.6784, 0.1139]], "relaxed_in": "r²SCAN+rVV10", "starting_structure": "a measured one from the Crystallography Open Database"}, "ground_state": {"method": "r²SCAN+rVV10", "program": "our DFT code", "energy_above_hull_meV_per_atom": 218, "magnetic_order": "none"}, "notes_on_the_results": {"notes": ["The remaining notes are on the crystal's structure and ground state.", "Its volume ends 5% smaller than in the measured structure from which it began. The calculation leaves out thermal and zero-point expansion.", "In our tests on crystals of molecules, so narrow a gap in r²SCAN+rVV10 was typically 25 to 40% narrower than HSE06's, which may itself be too narrow."]}, "run_times": {"this_property": ["Our DFT code, r²SCAN+rVV10 single point with density of states (52 atoms, 60 k-points, 396-point k-mesh for the density of states): 97 s on 16 vCPUs (Intel Xeon)."]}}